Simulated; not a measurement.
{"formula": "PtAg8Au2", "space_group": "Immm", "property": "Bader charges", "method": {"name": "r²SCAN, with Bader's analysis of the density", "program": "our DFT code", "known_error": "In our tests on over 100 crystals, our DFT code's and VASP's mean charges of an element differed by 0.01 e in the median, and by about 0.3 e at most, in perchlorates, where our DFT code's match a calculation with all the electrons."}, "notes": ["A Bader charge is not an oxidation state: in a salt it's usually smaller, and in an alloy it also counts how the atoms share the space.", "Our own script averages the atoms' charges, and gives any maximum of the density on a bond between two like atoms of a non-metal or metalloid to those atoms.", "Electrons between the atoms, as in an electride, count as an atom's unless the density has a maximum there.", "The values leave out spin–orbit coupling."], "structure": {"cell": {"a": 4.419, "b": 7.212, "c": 12.335}, "sites": [["Pt", "2a", 0, 0, 0], ["Ag", "4h", 0, 0.2049, 0.5], ["Ag", "4j", 0.5, 0, 0.1498], ["Ag", "8l", 0, 0.287, 0.1469], ["Au", "4i", 0, 0, 0.3013]], "relaxed_in": "r²SCAN", "starting_structure": "a calculated one from the Alexandria database"}, "values": {"mean_charges_e": {"Pt": -0.5, "Ag": 0.15, "Au": -0.35}, "mean_basin_volumes_Å3": {"Pt": 19.9, "Ag": 17.1, "Au": 19.8}}, "ground_state": {"method": "r²SCAN", "program": "our DFT code", "energy_above_hull_meV_per_atom": 78, "magnetic_order": "none"}, "run_times": {"this_property": ["Our DFT code, r²SCAN single point with Bader charges (11 atoms, 480 k-points): 78 s on 4 vCPUs (Intel Xeon)."]}}